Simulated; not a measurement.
{"formula": "KTaO3", "space_group": "Pm-3m", "property": "the elastic constants, and the bulk, shear and Young's moduli, in a hybrid", "method": {"name": "small strains in a hybrid, starting from the crystal as relaxed in B3LYP", "program": "dft", "run_in": "B3LYP", "as_run": ["The DFT code strained the relaxed crystal in B3LYP. Its stresses are corrected for a coarse k-mesh by runs of r²SCAN."], "in_general": "The crystal is strained slightly along each independent direction, in the hybrid that relaxed it and its own magnetic order. Each cell's atoms are relaxed on a coarse k-mesh, and r²SCAN's change of stress on a fine one corrects for that, except in a magnetic or correlated insulator, or where a strain nearly closes r²SCAN's gap. The moduli are Hill's means at 0 K. The DFT code relaxes the crystal and each strained cell's atoms, and gives the stresses. Our own scripts combine them and fit the constants."}, "notes": ["The DFT code strained the relaxed crystal in B3LYP. Its stresses are corrected for a coarse k-mesh by runs of r²SCAN."], "values": {"bulk_modulus_in_GPa": 201, "shear_modulus_in_GPa": 131, "Young's_modulus_in_GPa": 322}, "structure": {"cell": {"a": 4.017}, "sites": [["K", "1a", 0, 0, 0], ["Ta", "1b", 0.5, 0.5, 0.5], ["O", "3c", 0, 0.5, 0.5]], "relaxed_in": "B3LYP", "starting_structure": "a measured one from the Crystallography Open Database"}, "notes_on_the_results": {"notes": ["Elastic constants in GPa (atoms relaxed under strains of about 1%): C₁₁ = 436, C₁₂ = 83.1, C₄₄ = 107.", "A polycrystal, by Hill's mean: bulk modulus 201 GPa, shear modulus 131 GPa, Young's modulus 322 GPa, Poisson's ratio 0.23.", "Held at the hybrid's lattice and not its own, and with its atoms relaxed, r²SCAN gives a bulk modulus of 192 GPa and a shear modulus of 130 GPa."]}, "run_times": {"this_calculation": ["r²SCAN relaxation in a fixed cell for the elastic constants, 3 runs (5 atoms, 7×7×7 k-mesh, 1 step): 3 to 5 s each on 4 vCPUs (AMD EPYC), summing to 13 s.", "B3LYP relaxation in a fixed cell for the elastic constants, 2 runs (5 atoms, 5×5×5 k-mesh, 1 step): 7 s each on 16 vCPUs (AMD EPYC).", "r²SCAN single point for the elastic constants, 4 runs (5 atoms): from 2 s (5×5×5 k-mesh) to 3 s (7×7×7 k-mesh) on 4 vCPUs (AMD EPYC), summing to 10 s.", "Together these used 5.3 vCPU-minutes."]}}